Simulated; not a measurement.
{"property": "capture of carriers at a defect's level", "host": "β-Ga₂O₃", "formula": "Ga2O3", "space_group": "C2/m", "defect": "Mg on a site of Ga next to N on a site of O", "symbol": "Mg_Ga–N_O", "level": "(+1/0)", "lies_on": "site 2 of Ga's 2 kinds (6 O at a mean 2.00 Å in the crystal) and site 3 of O's 3 kinds (3 Ga at a mean 1.87 Å in the crystal)", "method": "Every value is calculated by DFT, and not measured, in our plane-wave PAW DFT code. Each is under its method's name: the screened hybrid HSE06; DD-r²SCAN, which is r²SCAN with a share of 1/ε∞ = 0.265 of unscreened exact exchange; the middle-range hybrid HISS; or plain r²SCAN, whose gap is too narrow. The cell has 170 sites, on r²SCAN's lattice, with one mean-value k-point and smooth cutoffs centred on 510 eV (HSE06 and HISS) and 540 eV (DD-r²SCAN and r²SCAN). Each charge's start came from a search of many sites, shapes and spins in r²SCAN and HSE06, on an earlier build. HSE06 relaxed those starts. To find two states that a downhill path joins, one charge's structure is then given the other charge and relaxed. Each method relaxed both states at those spins, and followed each along the line through the minima, with closed shells kept unpolarised. Lower electronic states were searched for at both minima's structures, and not at the other points. The points take a looser SCF tolerance than the default, which moved a test's energy by under 0.2 meV. Where the carrier leaves its orbital on the defect, the difference of the two curves is extended as a straight line. Levels have Kumagai and Oba's correction (Phys. Rev. B 89, 195205), and count from that method's own band edges. The ions beyond the cell are added, as a second vibration that a point charge displaces, to the relaxation energies, Huang–Rhys factors, light, barriers and cross-sections. Cross-sections follow Alkauskas, Yan and Van de Walle (Phys. Rev. B 90, 075202), on each method's anharmonic curves. All take HSE06's electron–phonon coupling with the bands within 26 meV of the edge, uncorrected for the cell's charge, and a point charge's Sommerfeld factor at HSE06's harmonic mean mass. That analysis is by our own code. There is no spin–orbit coupling, dispersion term, vibrational entropy or narrowing of the gap by vibrations.", "lab_check": {"result": "This kind missed most of the marks that were set before it was compared with measurements. Only its levels passed. The figures are HSE06's, mostly for Si, Ge and GaN, and no gate oxide or silicon nitride was checked.", "levels": "Passed in HSE06 and DD-r²SCAN, and missed in the other two. 55 of 57 were found, and missed by 0.13 eV on average (10% of the gap), and by up to 0.67. DD-r²SCAN's missed by 0.13, HISS's by 0.18 and r²SCAN's by 0.28. Differences within a host missed by 0.14 eV, which is 90% of their mean size, though those over 0.2 eV had the right sign in 93% of pairs. The only three in oxides (Ga₂O₃ and ZnO) were all about 0.4 eV too shallow (34 to 71% of their depth). HSE06's gaps of GaN and AlN are 8% too narrow, and the other hybrids' 5 to 16% too wide. Oxides' gaps may be further off.", "relaxation_energies": "Missed. 20 were too large by 0.17 eV on average (53% of the measured mean), as an offset and not a factor, and the other hybrids' were larger still. In GaN about 0.07 eV of that comes from how the measured ones are defined. Changes within a host were good to 28%, and those over 0.1 eV had the right sign in 96% of pairs. Ten phonon energies were 37% too low, largely as they leave out the ions beyond the cell.", "light": "Missed. All 16 energies were too low, by 0.45 eV on average (17%; DD-r²SCAN's missed by 12% and HISS's by 11%) and by up to 1.3 in ZnO, though changes over 0.2 eV within a host all had the right sign. Ten widths in GaN were within 11% on average, but their order was unreliable.", "cross_sections": "Missed badly. 30 of 44 got a value. The 16 that release under three times their relaxation energy were off by a median factor of 10, and by up to 10⁵. The other 14 were off by a median factor of about 6,000, and by up to 10¹⁰ or more, nearly all too low, as were all 7 at attractive centres.", "barriers": "Missed. The cross-sections' own had a value for only 11, which missed by 0.02 eV on average, or as much as their size. Of the 16 classical barriers on the curves, 8 were under 0.1 eV, and the rest were 0.12 to 2.3 eV. So a high barrier or a small cross-section here doesn't show that the real capture is slow."}, "known_error": "A random sample, of 69 levels of 25 defects, was repeated in HSE06 in a cell about twice as large, at one k-point. In gaps over 2 eV the levels moved by 0.3% of the gap on average, the relaxation energies by 1.5% of their mean and the barriers by 5% of theirs. In narrower gaps those were 1.3%, 7% and 27%, the last mostly in a few cases. Cross-sections typically moved under twofold, but at worst by over 10⁵ (in Ge). By the later, fuller set of those repeats, about one in nine distances between the minima, and one in seven Huang–Rhys factors, moved by 10% or more. Searching 26 crossings in all coordinates changed their barriers by about 20% of their mean, and lowered 5 by over 0.1 eV. In a small cell, VASP's HSE06 repeated 172 sums of the two relaxation energies to 0.3% of their mean in the wider gaps, and to 0.5% in the narrower. In one more it ended in another electronic state, and was 55% higher. A barrier that rests on an extended curve is rough. Searching 61 defects again, with three times the random moves, found a lower state at 7 of their 183 stable charges (4%).", "definitions": "Q is the mass-weighted distance along the straight line from the higher charge's minimum (x = 0) to the lower's (x = 1). A charge's relaxation energy is its energy at the other's structure above its own minimum. Its phonon energy is from the cell's curvature along Q about that minimum, and its Huang–Rhys factor counts the phonons in its relaxation. A barrier on the curves is the least classical energy at which the two states meet, with the carrier at its band's edge. Tunnelling or a crossing off the line can make a real activation energy far lower, and a repulsive centre's field adds to it. Marcus's is (released − λ)²/4λ, for the mean relaxation energy λ, where the two are within twofold. A capture is inverted if it releases more than the final charge's relaxation energy. Light's energies are vertical ones, between the level and that band's edge. They're given where they lie in the gap and both charges keep the carrier on the defect, and don't show that it glows. A width is at half height, for a Gaussian. It takes one vibration along the line for all those in the cell, and so is narrower than they would give wherever soft and stiff ones both take part. A cross-section is for direct capture by many phonons alone, into one final structure, and is the coefficient over √(3kT/m), with the density-of-states mass. It leaves out capture through excited or hydrogen-like states, other vibrations, Auger capture and light, so a real one can be far larger. The carrier is taken to be in its band, though many oxides trap holes by themselves. A host's atom between the sites, with an empty site beside it, has sometimes just swung aside by about 1 Å, with its bonds whole. A small v is a vacancy.", "notes_with_values_in_HSE06_unless_they_name_another_method": ["In this host HSE06 traps a hole with no defect, about 0.24 eV from its band's edge. So a defect binds one only by as much as its level is deeper than that.", "Some of these results are doubtful; see the notes after them."], "band_gap_eV": {"HSE06": 4.21, "DD-r²SCAN": 5.54, "HISS": 5.39, "r²SCAN": 3.02}, "level_above_valence_band_eV": {"HSE06": 1.07, "DD-r²SCAN": 1.82, "HISS": 1.72, "r²SCAN": 0.22}, "distance_between_the_minima_u½Å": {"HSE06": 2.63, "DD-r²SCAN": 2.62, "HISS": 2.65, "r²SCAN": 2.44}, "longest_move_of_an_atom_Å": {"HSE06": 0.19, "DD-r²SCAN": 0.2, "HISS": 0.19, "r²SCAN": 0.19}, "part_of_each_relaxation_energy_from_ions_beyond_the_cell_eV": 0.3, "states": [{"charge": 1, "net_spin_μB": 1, "structure_in_HSE06": "One N lies 0.77 Å from a 3-fold site of O, with 1 O at 1.36 Å, 2 Ga at 2.01 Å and 1 Mg at 2.44 Å. One Mg lies on a 6-fold site of Ga, with 5 O at 1.97 to 2.13 Å and 1 N at 2.44 Å. Those two atoms are 2.44 Å apart.", "relaxation_is_a_rough_one_from_an_extended_curve_in": "r²SCAN", "relaxation_energy_eV": {"HSE06": 1.28, "DD-r²SCAN": 1.5, "HISS": 1.57, "r²SCAN": 1.05}, "phonon_energy_meV": {"HSE06": 38, "DD-r²SCAN": 40, "HISS": 40, "r²SCAN": 36}, "Huang_Rhys_factor": {"HSE06": 30.0, "DD-r²SCAN": 34.0, "HISS": 36.0, "r²SCAN": 25.0}}, {"charge": 0, "net_spin_μB": 0, "structure_in_HSE06": "One N lies 0.61 Å from a 3-fold site of O, with 1 O at 1.53 Å, 2 Ga at 1.93 Å and 1 Mg at 2.14 Å. One Mg lies on a 6-fold site of Ga, with 5 O at 2.01 to 2.15 Å and 1 N at 2.14 Å. Those two atoms are 2.14 Å apart.", "relaxation_energy_eV": {"HSE06": 1.62, "DD-r²SCAN": 1.71, "HISS": 1.74, "r²SCAN": 1.45}, "phonon_energy_meV": {"HSE06": 41, "DD-r²SCAN": 42, "HISS": 42, "r²SCAN": 40}, "Huang_Rhys_factor": {"HSE06": 36.0, "DD-r²SCAN": 37.0, "HISS": 38.0, "r²SCAN": 32.0}}], "electron_capture": {"reaction": "Mg_Ga–N_O(+1) + e⁻ → Mg_Ga–N_O(0)", "centre": "attractive", "energy_released_eV": {"HSE06": 3.14, "DD-r²SCAN": 3.72, "HISS": 3.67, "r²SCAN": 2.8}, "Marcus's_barrier_eV": {"HSE06": 0.49, "DD-r²SCAN": 0.7, "HISS": 0.62, "r²SCAN": 0.48}, "emitted_light_eV": {"HSE06": 1.52, "DD-r²SCAN": 2.01, "HISS": 1.94, "r²SCAN": 1.35}, "its_width_at_0_K_eV": {"HSE06": 0.66, "DD-r²SCAN": 0.68, "HISS": 0.68, "r²SCAN": 0.65}, "absorbed_light_that_frees_the_carrier_eV": {"DD-r²SCAN": 5.21, "HISS": 5.24}, "doubts_on_the_cross_section": "With the coupling at Mg_Ga–N_O(0) instead, HSE06 gives 8.1e-18 cm², though that coupling may be another orbital's. An attractive centre often captures much faster through its hydrogen-like states.", "direct_multiphonon_cross_section_at_300_K_cm²": {"HSE06": 6.8e-19, "DD-r²SCAN": 3.5e-21, "HISS": 9.7e-21, "r²SCAN": 2.9e-18}, "its_range_among_the_hybrids_in_decades": 2.3, "in_HSE06": {"coupling_eV_per_u½Å": 0.026, "coupling_taken_at": "Mg_Ga–N_O(+1)", "Sommerfeld_factor_at_300_K": 7.7, "coefficient_at_300_K_cm³_per_s": 1.5e-11, "cross_section_cm²": {"150 K": 1.6e-19, "450 K": 2.9e-18}, "its_activation_energy_near_300_K_eV": 0.08}}, "hole_capture": {"reaction": "Mg_Ga–N_O(0) + h⁺ → Mg_Ga–N_O(+1)", "centre": "neutral", "energy_released_eV": {"HSE06": 1.07, "DD-r²SCAN": 1.82, "HISS": 1.72, "r²SCAN": 0.22}, "barrier_rests_on_an_extended_curve_in": "HSE06, DD-r²SCAN, HISS and r²SCAN", "barrier_on_the_curves_eV": {"HSE06": 0.02, "DD-r²SCAN": 0.02, "HISS": 0.0}, "Marcus's_barrier_eV": {"HSE06": 0.03, "DD-r²SCAN": 0.01, "HISS": 0.0, "r²SCAN": 0.21}, "emitted_light_eV": {"DD-r²SCAN": 0.33, "HISS": 0.15}, "absorbed_light_that_frees_the_carrier_eV": {"HSE06": 2.69, "DD-r²SCAN": 3.53, "HISS": 3.45, "r²SCAN": 1.67}, "direct_multiphonon_cross_section_at_300_K_cm²": {"HSE06": 9.6e-16, "DD-r²SCAN": 1.1e-15, "HISS": 1.7e-15, "r²SCAN": 1.9e-18}, "its_range_among_the_hybrids_in_decades": 0.2, "in_HSE06": {"coupling_eV_per_u½Å": 0.0083, "coupling_taken_at": "Mg_Ga–N_O(+1)", "Sommerfeld_factor_at_300_K": 1.0, "coefficient_at_300_K_cm³_per_s": 5.8e-09, "cross_section_cm²": {"150 K": 1.4e-15, "450 K": 7.6e-16}, "its_activation_energy_near_300_K_eV": -0.01}}, "agreement_between_methods": {"the_level_lies": {"in the gap's lower half": "HSE06, DD-r²SCAN, HISS and r²SCAN"}, "the_lower_barrier_on_the_curves_is": {"the hole's": "HSE06, DD-r²SCAN, HISS and r²SCAN"}, "the_electron's_capture_is": {"inverted": "HSE06, DD-r²SCAN, HISS and r²SCAN"}, "the_hole's_capture_is": {"not inverted": "HSE06 and r²SCAN", "inverted": "DD-r²SCAN and HISS"}, "range_of_λ_among_the_hybrids_as_percent_of_its_mean": 13}, "atoms_in_HSE06": {"orbital_that_takes_the_carrier": "By Löwdin's projections at x = 0.5 and one k-point, which can make like atoms differ, it has 62% on N1 (mostly p) and 11% on O1 (mostly p), and 1% on the half of the atoms that is furthest from the defect.", "bonds_and_near_distances_that_change_most_Å_from_+1_to_0": ["N1–Mg1 2.439 → 2.136", "Ga4–O1 2.393 → 2.204", "O1–N1 1.364 → 1.528", "Ga2–N1 2.011 → 1.929", "Ga1–N1 2.005 → 1.927", "Ga3–O1 2.109 → 2.033"], "columns": "atom | place at x = 0, in Å from the defect's middle | move to x = 1, in Å | moments at x = 0 and 1, in μB | Bader charges likewise", "nearest_atoms": ["N1 | -1.20 0.00 0.20 | 0.15 0.00 -0.11 | 0.62 0.00 | -0.53 -0.97", "Mg1 | 1.20 0.00 -0.20 | -0.13 0.00 0.04 | 0.03 0.00 | 1.75 1.75", "O1 | -1.29 0.00 1.56 | -0.07 0.00 0.02 | 0.18 0.00 | -0.84 -0.96", "O2 | 1.28 -1.57 -1.38 | 0.05 -0.01 0.01 | 0.01 0.00 | -1.41 -1.41", "O3 | 1.27 1.57 -1.38 | 0.06 0.01 0.01 | 0.01 0.00 | -1.41 -1.41", "O4 | 3.03 0.00 0.55 | -0.06 0.00 0.01 | 0.00 0.00 | -1.41 -1.40", "Ga1 | -1.97 1.61 -0.72 | 0.05 -0.09 0.01 | 0.02 0.00 | 1.93 1.90", "Ga2 | -1.96 -1.61 -0.73 | 0.04 0.09 0.01 | 0.02 0.00 | 1.93 1.90", "O5 | 0.90 -1.57 1.20 | 0.00 -0.04 0.04 | 0.01 0.00 | -1.37 -1.37", "O6 | 0.89 1.57 1.21 | 0.01 0.05 0.04 | 0.01 0.00 | -1.37 -1.37", "Ga3 | -0.38 1.66 2.49 | -0.07 -0.07 -0.03 | 0.01 0.00 | 1.96 1.96", "Ga4 | -3.66 0.01 1.88 | 0.11 -0.01 -0.05 | 0.01 0.00 | 2.02 2.03"]}, "curves_in_HSE06": {"columns": "x | Q in u½Å | the cell's energy in eV above its own minimum, of Mg_Ga–N_O(+1) | of Mg_Ga–N_O(0). Brackets mark a point that the curve leaves out, as one charge's electrons are changing their state there or before it, and a dash one that wasn't obtained.", "points": ["-1.48 | -3.88 | 2.580 | (6.904)", "-1.08 | -2.83 | 1.393 | (5.341)", "-0.71 | -1.86 | 0.601 | 3.757", "-0.35 | -0.92 | 0.146 | 2.386", "0.00 | 0.00 | 0.000 | 1.326", "0.25 | 0.66 | 0.072 | 0.753", "0.50 | 1.31 | 0.282 | 0.338", "0.75 | 1.97 | 0.608 | 0.085", "1.00 | 2.63 | (0.984) | 0.000", "1.32 | 3.47 | (1.272) | 0.145", "1.65 | 4.33 | – | 0.610", "1.98 | 5.19 | – | 1.414", "2.31 | 6.06 | – | 2.620"]}, "host_crystal": {"primitive_cell_Å": ["0.0000 3.0398 0.0000", "-1.3888 0.0000 5.6410", "6.1283 -1.5199 0.0022"], "supercell_matrix": [[-2, -2, -1], [-4, 1, 0], [1, -1, -2]], "nearest_image_Å": 12.6, "means_over_directions_in_r²SCAN": {"optical_permittivity": 3.78, "static_permittivity": 11.0, "mean_longitudinal_optical_phonon_meV": 80}, "masses_of_one_band_and_valley_in_HSE06": {"electron": {"density_of_states": 0.27, "harmonic_mean": 0.27}, "hole": {"density_of_states": 3.7, "harmonic_mean": 3.6}}}, "notes_on_the_results": {"notes_with_values_in_HSE06_unless_they_name_another_method": ["This Mg_Ga–N_O(+1) lies 0.99 eV above the lowest that was found at that charge, which lies on site 1 of O's 3 kinds (3 Ga at a mean 1.91 Å in the crystal) and site 2 of Ga's 2 kinds (6 O at a mean 2.00 Å in the crystal) and is no longer the defect as it's named. The level between the two charges' lowest states, which needs a change of site, is at 2.06 eV from the valence band's edge.", "In HSE06 the carrier changes its orbital on the defect between the minima. The curves keep to one orbital, so barriers beyond that change are less sure."]}, "run_times": ["HSE06 relaxation and search for lower electronic states in our DFT code, 4 runs (170 atoms): 23 to 33 s each on one H100.", "HSE06 in our DFT code: both charges' relaxations, the points of both curves, and the searches for lower electronic states (170 atoms): 182 s on one H100.", "HSE06 relaxation of the perfect supercell, and band edges in the primitive cell, in our DFT code (170 atoms): 19 s on one H200.", "HSE06 electron–phonon couplings with the band edges in our DFT code (170 atoms): 177 s on one H100.", "DD-r²SCAN in our DFT code: both charges' relaxations, the points of both curves, and the searches for lower electronic states (170 atoms): 246 s on one H100.", "DD-r²SCAN relaxation of the perfect supercell, and band edges in the primitive cell, in our DFT code (170 atoms): 17 s on one H200.", "HISS in our DFT code: both charges' relaxations, the points of both curves, and the searches for lower electronic states (170 atoms): 252 s on one H100.", "HISS relaxation of the perfect supercell, and band edges in the primitive cell, in our DFT code (170 atoms): 51 s on one H200.", "r²SCAN in our DFT code: both charges' relaxations, the points of both curves, and the searches for lower electronic states (170 atoms): 1,066 s on 32 vCPUs (Intel Xeon 6975P-C).", "r²SCAN relaxation of the perfect supercell, and band edges in the primitive cell, in our DFT code (170 atoms): 20 s on 32 vCPUs (AMD EPYC)."]}